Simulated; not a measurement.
{"formula": "La2TeS", "space_group": "R-3m", "property": "plasma frequency and Fermi velocity", "method": {"name": "r²SCAN+rVV10", "program": "The DFT code and BoltzTraP2 26.3.1", "known_error": "In our tests on 28 metals, its plasma frequencies missed the measured ones by 13% in the median and were mostly too high, most of all in the magnets Fe and FeSn, at 1.7 and 2.6 times the measured."}, "notes": ["BoltzTraP2 interpolated the bands from 1248 irreducible k-points. The sums over the Fermi surface are at 300 K, without spin–orbit coupling. The plasma frequency is Drude's, unscreened. All electrons are taken to have one mean free path λ, which isn't calculated. Correlations that make electrons heavier are left out."], "values": {"plasma_frequency_eV": 2.21, "rms_fermi_velocity_1e5_m_per_s": 4.27, "resistivity_times_mean_free_path_1e-16_ohm_m2": 45.2, "lowest_plasma_frequency_eV": 1.22, "highest_plasma_frequency_eV": 2.57, "resistivity_times_mean_free_path_along_best_axis_1e-16_ohm_m2": 34.2, "resistivity_times_mean_free_path_along_worst_axis_1e-16_ohm_m2": 127}, "structure": {"cell": {"a": 4.315, "c": 21.823}, "sites": [["La", "6c", 0, 0, 0.2367], ["Te", "3a", 0, 0, 0], ["S", "3b", 0, 0, 0.5]], "relaxed_in": "r²SCAN+rVV10", "starting_structure": "a calculated one from the Alexandria database"}, "ground_state": {"method": "r²SCAN+rVV10", "program": "dft", "energy_above_hull_meV_per_atom": 2, "magnetic_order": "none"}, "notes_on_the_results": {"notes": ["The plasma frequency is 2.57 eV in the ab plane and 1.22 along c, with a root mean square of 2.21. On their own k-mesh, these sums have 0.30 states per eV and atom at the Fermi level.", "The resistivity times λ is 34.2 × 10⁻¹⁶ Ω m² in the ab plane and 127 along c, with a harmonic mean of 45.2."]}, "run_times": {"this_property": ["r²SCAN+rVV10 single point with band energies, 2 runs (4 atoms, 400 k-points): 11 s (bands at 88 k-points) and 12 s (bands at 208 k-points) on 4 vCPUs (AMD EPYC).", "r²SCAN+rVV10 single point with band energies, 5 runs (4 atoms, 400 k-points): from 7 s (bands at 320 k-points) to 13 s (bands at 1,248 k-points) on 16 vCPUs (AMD EPYC), summing to 45 s.", "BoltzTraP2, band interpolation and Boltzmann transport, 4 runs (4 atoms, 3 bands): from 3 s (88 irreducible k-points) to 9 s (1,248 irreducible k-points) on 4 vCPUs (AMD EPYC), summing to 19 s.", "Together these used 15 vCPU-minutes."]}}